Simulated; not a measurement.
{"film": "amorphous Sc₂O₃", "guest": "Rb", "charge": "+1", "method": "Plane-wave PAW DFT in our DFT code, at Γ, in fixed periodic cells with one added atom of the guest. Many starts were proposed by a learned potential, and r²SCAN found every structure here, with a cutoff of 330 eV, coarse grids and a held total spin. Energies are single points at those structures, with a free spin and the program's search for lower electronic states, in r²SCAN, r²SCAN+rVV10 and PBEsol at 570 eV, and in HSE06 and DD-PBE0 at 510 eV. (The cutoffs are smooth, and the program's warnings quote their upper ends, 10% higher.) Another method may prefer another site, spin or path than r²SCAN's. DD-PBE0 is PBE0 with 1/ε∞ of exact exchange, here 0.23. A full shell with a wide gap was tested for a magnetic state only in r²SCAN. There is no spin–orbit coupling, and no thermal or zero-point term. A cell's highest filled and lowest empty Kohn–Sham levels are given where they lie at the guest, shifted for its images, which can put them outside the gap.", "cells": "The film is modelled by 6 periodic cells, with no surface, which were chosen from 11 for a low energy and a wide gap. First the learned potential PET-MAD-S 1.6 quenched them from the melt at a median rate of about 300 K/ps, with springs to keep hot anions from pairing. r²SCAN, in an earlier build of our DFT code, then aged each by keeping whichever of over 100 local disturbances lowered it, and r²SCAN+rVV10 relaxed it to zero stress. This record uses 2 of them.", "check_against_measurements": "This film and charge haven't been checked. In the method's main check, which it missed, singly charged ions' barriers in SiO₂ and As₂Se₃ were about a quarter too low. Six looser comparisons were from 56% too low to 31% too high, and four disputed or doubtful measurements were missed by factors of 2 to 9.", "known_errors": "Cells' barriers scatter by a median 21% of their mean. A missed chain leaves a barrier too high, and a missed site too low. Searched twice as hard from another seed, 11 barriers under 2.8 eV moved by a mean of 7% (37% at worst). Higher ones are usually too high: 11 moved by a mean of 12% (39% at worst), mostly downwards. The RPA, at r²SCAN's structures, differed from 113 full shells' barriers by a mean of 4%, and VASP's r²SCAN from 14 barriers by 1%. In cells four times as large, 9 barriers at charge +1 moved by a mean of 1.4%, and 3 other saddles weren't found again. Real films have rarer and deeper traps, and other defects, than a few small cells do.", "film_alone": {"atoms_in_a_cell": {"O": 63, "Sc": 42}, "density_g_per_cm3": 3.88, "r²SCAN_permittivity_at_Γ_as_a_median_of_three_cells": {"static": 20.17, "optical": 4.29}, "gap_at_Γ_eV": {"r²SCAN": 4.35, "r²SCAN+rVV10": 4.34, "PBEsol": 3.83, "HSE06": 5.58, "DD-PBE0": 6.14}}, "definitions": "A cell's barrier is the highest top on the lowest chain of hops found that takes the guest from its lowest site to a site at least 10 Å away, and counts from the lowest site. The search, in r²SCAN, pulled the guest from the low sites in many directions, ran elastic bands between some of them, converged the saddles that mattered, and relaxed to both sides of each. The other methods were run only at the first site and r²SCAN's one or two highest tops, so they can miss their own highest. It's that atom's own barrier, with no field and no other defect. The charge is the whole cell's, and the barrier has no correction for its images. The film's strain energy is that of its atoms as they stand, with the guest taken away, over the untouched film. Its lasting change compares the last site with the first, each emptied and relaxed. Two of the film's atoms count as bonded up to 0.33 Å over their covalent radii's sum, unless both are Si, Ge, B or P and they share two or more N, O or C neighbours. A bond is listed as broken or made only if their distance also changes by over 0.5 Å, and a metal's contacts with metals, Si or Ge aren't listed.", "this_charge's_mean_energy_over_the_stablest_at_mid-gap_eV": {"r²SCAN": 0.0, "HSE06": 0.0}, "methods_spread_percent_of_r²SCAN's": 10, "methods_agree_on_the_cells'_order": true, "by_cell": {"cell 2": {"search": "4 paths that a learned potential proposed, 386 pulls and 12 bands met 156 sites and 47 converged saddles, in 17,967 force calls, of which the last 3,910 gained little or nothing.", "r²SCAN": {"lowest_site": {"film's_bonds_changed": {"broken": {"Sc–O": 33}, "made": {"Sc–O": 35}}, "neighbours_Å": "O 2.69, O 2.79, O 2.79, O 2.83, O 2.87, O 3.11, O 3.14, Sc 3.22, O 3.25, O 3.27, Sc 3.45", "guest's_Bader_charge_e": 0.81, "cell's_moment_μB": 0, "film's_strain_energy_eV": 1.51, "atoms_within_3.6_Å_of_the_guest_xyz": "O 2.69 -0.03 0.10; O -0.44 -2.71 0.47; O -1.12 -1.29 -2.20; O 0.93 2.67 0.08; O -2.14 1.35 -1.35; Sc 2.39 1.58 1.16; O -2.70 -0.92 1.22; O 0.60 1.14 -2.86; Sc -2.23 -2.21 -0.47; Sc -0.53 2.52 -1.94; O 1.90 -1.56 -2.12; O -1.45 2.44 1.60; Sc -2.22 0.73 2.53; Sc 1.08 -3.14 -0.96; O 2.14 0.16 2.71; O -0.96 -0.74 3.33"}, "highest_top": {"distance_from_the_lowest_site_Å": 7.1, "film's_bonds_changed_since_then": {"broken": {"Sc–O": 39}, "made": {"Sc–O": 36}}, "guest's_Bader_charge_e": 0.76, "cell's_moment_μB": 0, "film's_strain_energy_eV": 3.16, "atoms_within_3.6_Å_of_the_guest_xyz": "O -0.74 -0.08 -2.22; O 1.99 0.08 1.57; O -1.03 -0.45 2.40; O -0.58 2.34 1.20; O 2.20 0.64 -1.47; Sc 0.33 1.09 2.56; O -0.10 -2.77 -0.70; O -2.81 -0.53 -0.26; Sc 1.73 -1.86 1.48; Sc 0.57 1.57 -2.50; Sc -1.74 -2.01 -1.61; Sc -2.51 0.97 -1.80; Sc -2.46 -1.57 1.46; Sc 3.20 1.04 0.28; O 2.68 -2.23 -0.51"}, "hops": [{"top_eV": 2.42, "neighbours_at_the_top_Å": "O 2.78, O 2.78, O 2.98, O 3.10, O 3.12, O 3.12, Sc 3.16, O 3.19, O 3.22, O 3.23, O 3.29", "next_site_eV": 1.42, "neighbours_there_Å": "O 2.64, O 2.81, O 2.94, O 2.95, O 3.12, O 3.14, O 3.18, O 3.21, O 3.26, O 3.28", "guest_moves_Å": 0.9, "film's_largest_move_Å": 2.9, "lesser_sites_passed": 3}, {"top_eV": 3.13, "neighbours_at_the_top_Å": "O 2.73, O 2.86, O 2.87, O 2.92, O 2.92, O 2.95, Sc 2.99, Sc 3.09, O 3.12, O 3.18, O 3.33, O 3.38, O 3.42", "next_site_eV": 1.99, "guest_moves_Å": 1.0, "film's_largest_move_Å": 2.7}, {"top_eV": 2.73, "neighbours_at_the_top_Å": "O 2.51, O 2.52, O 2.62, O 2.70, O 2.77, O 2.78, Sc 3.03", "next_site_eV": 2.45, "neighbours_there_Å": "O 2.49, O 2.67, O 2.76, Sc 2.78, O 2.78, O 2.88, O 2.92, Sc 2.98, O 3.00, O 3.44", "guest_moves_Å": 1.8, "film's_largest_move_Å": 1.7, "lesser_sites_passed": 2}, {"top_eV": 3.22, "neighbours_at_the_top_Å": "O 2.46, O 2.46, O 2.62, O 2.64, Sc 2.64, O 2.90, Sc 2.92, Sc 2.98, O 3.18, O 3.23", "next_site_eV": 2.15, "neighbours_there_Å": "O 2.48, O 2.51, O 2.55, O 2.66, O 2.75, O 3.01, O 3.13", "guest_moves_Å": 3.5, "film's_largest_move_Å": 1.4, "lesser_sites_passed": 4}, {"top_eV": 3.74, "next_site_eV": 1.8, "guest_moves_Å": 2.2, "film's_largest_move_Å": 1.9, "lesser_sites_passed": 1}, {"top_eV": 3.61, "neighbours_at_the_top_Å": "O 2.31, O 2.47, O 2.62, O 2.90, Sc 2.92, O 3.11, O 3.25", "next_site_eV": 2.49, "neighbours_there_Å": "O 2.59, O 2.63, O 2.70, O 2.81, O 2.89, Sc 2.99, Sc 3.02, O 3.05, Sc 3.07, O 3.23, O 3.28", "guest_moves_Å": 2.9, "film's_largest_move_Å": 1.8, "lesser_sites_passed": 2}], "film's_bonds_changed_at_the_end": {"broken": {"Sc–O": 45}, "made": {"Sc–O": 41}}, "lasting_change_in_the_film_eV": 1.28}}}, "doubts": ["Some of these results are doubtful; see the notes after them."], "notes_on_the_results": {"doubts": ["In cell 1 the guest leaves the film damaged, so a lower way probably exists, which may be a collective one.", "In cell 2 the guest leaves the film damaged, so a lower way probably exists, which may be a collective one."]}, "run_times": ["further relaxations at one charge, in r²SCAN at the searches' cutoff, in our DFT code, 2 runs (106 atoms): 57 to 80 s each on one H100.", "a stretch of the search for hops, in r²SCAN at the searches' cutoff, in our DFT code, 4 runs (106 atoms): 286 to 1,344 s each on one H100.", "searches for saddles and their ends with a learned potential, and not DFT, 4 runs (106 atoms): 622 to 752 s each on one shared H100.", "saddles from proposed paths, in r²SCAN at the searches' cutoff, in our DFT code, 2 runs (106 atoms): 88 to 104 s each on one H100.", "single points in r²SCAN, with the search for lower states, in our DFT code, 8 runs (105 to 106 atoms): 172 to 520 s each on 8 vCPUs (AMD EPYC 9755).", "single points in r²SCAN, then r²SCAN+rVV10, then PBEsol, with the search for lower states, in our DFT code, 5 runs (106 atoms): 123 to 160 s each on 8 vCPUs (AMD EPYC 9755).", "single points in HSE06, then DD-PBE0, with the search for lower states, in our DFT code, 5 runs (106 atoms): 15 to 22 s each on one H100.", "relaxations of the film with the guest taken out, in r²SCAN at the searches' cutoff, in our DFT code, 2 runs (105 atoms): 355 to 375 s each on 4 vCPUs (AMD EPYC 9755)."]}